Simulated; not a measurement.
{"formula": "PrFe4P12", "space_group": "Im-3", "property": "the elastic constants, and the bulk, shear and Young's moduli", "method": {"name": "small strains, starting from the crystal as relaxed in LAK", "program": "VASP 6.6.1", "run_in": "LAK", "as_run": ["VASP strained the relaxed crystal, in LAK."], "in_general": "The cell is strained slightly along each independent direction, its atoms are relaxed, and the elastic constants are read from the stresses, in the ground state's own method and magnetic order. The moduli are Hill's means for a dense polycrystal at 0 K. They say how a perfect crystal gives at first, and nothing of when it yields or breaks. Our DFT code, VASP or ABINIT gives the forces and stresses, and our own scripts fit the constants to them. Outside our DFT code they also relax the atoms, and they correct VASP's stress for its cutoff.", "caveats": ["Our PAW files hold the 4f electrons of Pr in the core, as those of a trivalent ion, so its 4f moments and levels are left out unless a method treats that shell by name."]}, "notes": ["VASP strained the relaxed crystal, in LAK."], "values": {"bulk_modulus_in_GPa": 141, "shear_modulus_in_GPa": 127, "Young's_modulus_in_GPa": 293}, "structure": {"cell": {"a": 7.863}, "sites": [["Pr", "2a", 0, 0, 0], ["Fe", "8c", 0.25, 0.25, 0.25], ["P", "24g", 0, 0.1473, 0.3553]], "relaxed_in": "LAK", "starting_structure": "a measured one from the Crystallography Open Database"}, "notes_on_the_results": {"notes": ["Elastic constants in GPa (atoms relaxed under strains of about 2%): C₁₁ = 316, C₁₂ = 53.3, C₄₄ = 124.", "A polycrystal, by Hill's mean: bulk modulus 141 GPa, shear modulus 127 GPa, Young's modulus 293 GPa, Poisson's ratio 0.15."]}, "run_times": {"this_calculation": ["The learned potential PET-OMat, finite-difference Hessian to precondition DFT's relaxation, 3 runs (17 atoms): 12 to 13 s each on 4 vCPUs (Intel Xeon), summing to 37 s.", "VASP, LAK relaxation in a fixed cell for the elastic constants, 3 runs (17 atoms, 9×9×9 k-mesh, spin-polarised): from 16 min (2 steps) to 4.3 h (4 steps) on 32 vCPUs, summing to 6.7 h.", "Together these used 213 vCPU-hours."]}}